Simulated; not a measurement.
{"formula": "FeHfSbO6", "space_group": "P4_2nm", "property": "surface energy and band edges", "of": {"face": "(1 0 1)", "terminations": ["O, with FeO at 0.20 Å beneath it as cut", "O, with Sb at 0.15 Å, O at 0.26 Å and O at 1.41 Å beneath it as cut"]}, "method": {"name": "r²SCAN+U (U = 2.5 eV on Fe) on a slab, with HSE06 for the band edges that are marked so", "program": "dft"}, "notes": ["The cut breaks 8.1 Fe–O (2.03 to 2.04 Å) and 8.1 Sb–O (1.98 to 1.99 Å) bonds per nm², for the two new faces together.", "The slab's two sides differ, so its energy and stress are their means, and any pair of numbers is in the order of the terminations.", "With a U, the d or f electrons at a face may have several states, and no other was sought.", "The slab is bare and stoichiometric. A learned potential (PET-OMat) chose its cut and starting positions, from which r²SCAN+U relaxed it, with its middle held.", "The values leave out spin–orbit coupling.", "The remaining notes are on the crystal's structure and ground state.", "In our tests on oxides, the gap in r²SCAN with a U missed measured ones by 0.5 eV on average, and was about as often too wide as too narrow.", "r²SCAN+U can choose the wrong magnetic order, or give one to a crystal that really has none."], "caution": "Some of these results are doubtful; see the notes after them.", "structure": {"cell": {"a": 4.722, "c": 9.38}, "sites": [["Fe", "2a", 0, 0, 0], ["Hf", "2a", 0, 0, 0.3309], ["Sb", "2a", 0, 0, 0.6662], ["O", "4c", 0.1892, 0.1892, 0.8293], ["O", "4c", 0.1957, 0.1957, 0.5063], ["O", "4c", 0.2018, 0.2018, 0.1645]], "relaxed_in": "r²SCAN+U (U = 2.5 eV on Fe)", "starting_structure": "a guess, made by putting other elements into another crystal's structure, and relaxing or resizing it with learned potentials", "slab": {"atoms": 180, "thickness_A": 21.1, "surface_cell": {"a": 9.44, "b": 10.5, "gamma": 90.0}}}, "values": {"mean_surface_energy_J_per_m2": null, "ionisation_energy_eV": null, "electron_affinity_eV": null}, "ground_state": {"method": "r²SCAN+U", "program": "dft", "energy_above_hull_meV_per_atom": 25, "magnetic_order": "antiferromagnetic"}, "notes_on_the_results": {"notes": ["The slab, or the cell that it's set against, may not have kept the crystal's state of spins and orbitals, since the slab has under a quarter of that cell's gap. So its figures are unreliable, and none is given as a value."], "on_the_method": {"known_error": "None applies, since it gives no value."}}, "run_times": {"this_property": ["The learned potential PET-OMat, first guess at the structure, which DFT may not use (36 atoms): 17 s on 4 vCPUs (AMD EPYC).", "The learned potential PET-OMat, screening and relaxations of candidate slabs, 5 runs: from 7 s (at most 96 atoms) to 8.6 min (at most 193 atoms, 9 faces) on 16 vCPUs (AMD EPYC), summing to 16 min.", "r²SCAN+U relaxation in a fixed cell, 5 runs (spin-polarised, cell with vacuum): from 2.9 min (72 atoms, 8 k-points, 6 steps) to 11 min (108 atoms, 4 k-points, 11 steps) on 16 vCPUs, summing to 33 min.", "r²SCAN+U relaxation in a fixed cell (180 atoms, 9 k-points, spin-polarised, cell with vacuum, 15 steps): 47 min on 32 vCPUs (Intel Xeon).", "r²SCAN+U single point, 15 runs (spin-polarised): from 23 s (36 atoms, 72 k-points) to 12 min (180 atoms, 6 k-points, cell with vacuum) on 16 vCPUs, summing to 58 min.", "r²SCAN+U single point (180 atoms, 36 k-points, spin-polarised, cell with vacuum): 25 min on 32 vCPUs (Intel Xeon).", "r²SCAN+U single point with band energies, 4 runs (spin-polarised): from 25 s (36 atoms, 45 k-points, bands at 1 k-point) to 71 min (216 atoms, 6 k-points, bands at 14 k-points, cell with vacuum) on 16 vCPUs (Intel Xeon), summing to 2.1 h.", "HSE06 single point with band energies (36 atoms, 45 k-points, bands at 1 k-point, spin-polarised): 2.2 min on 32 vCPUs (Intel Xeon).", "HSE06 single point, 3 runs (spin-polarised, cell with vacuum): from 3.7 min (72 atoms, 6 k-points) to 26 min (108 atoms, 4 k-points) on 16 vCPUs, summing to 47 min.", "r²SCAN+U single point, with its SCF unconverged, 2 runs (180 atoms, 6 k-points, spin-polarised, cell with vacuum): 2.4 to 4.0 h each on 32 vCPUs (Intel Xeon).", "r²SCAN+U single point, out of memory (180 atoms, 6 k-points, spin-polarised, cell with vacuum): 38 s on 32 vCPUs (Intel Xeon).", "Together these used 316 vCPU-hours.", "These runs were for 4 cuts of its faces together."]}}